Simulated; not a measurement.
{"formula": "Ag(C4H4N2)(NO2)", "space_group": "C2/c", "property": "orbital make-up of the electronic states", "method": {"name": "r²SCAN+rVV10, with Löwdin's projections of the states", "program": "our DFT code", "known_error": "In our tests on 61 crystals, our DFT code and VASP agreed within 0.05 eV on a centre and 1 point on a share nine times in ten, but another choice of orbitals often changes a share by 10 to 60% of itself, and typically moves a centre by 0.1 eV, or by 0.3 for an early metal's d and 0.7 for a metal's p."}, "notes": ["Our DFT code projects the states on free atoms' orbitals, made orthogonal by Löwdin's method, and our own script averages over energy, so counts and shares are approximate.", "A shell's centre is the mean energy of the middle 80% of its filled states, over all its element's atoms, and its marks are the means around their 10% and 90% points. Its count includes its share of the bonds, so a formally empty shell has one too.", "What a shell has below the lowest energy that is counted, as in the 2s bands of N, O and F, is left out, so its count can be short.", "Energies are from the valence-band top, and states are counted down to −12 eV. A shell may have gaps between its marks, so its centre is a mean and needn't be a level. Weight in a distant band can pull a mark far out, and the centre too.", "The shares of the highest filled and the lowest empty state are means over any states that are degenerate with them. Those within 0.3 eV can differ, since a flatter band nearby can outweigh that state.", "The rest of the states lies in shells that aren't named, such as most elements' outer s, or in no orbital, as between the atoms. Most metals' empty p shells aren't projected on, so their neighbours' counts and shares take in part of that weight.", "The remaining notes are on the crystal's structure and ground state.", "Another structure of this formula may hold other molecules, as an isomer does, and then isn't a form of the same compound.", "r²SCAN+rVV10 puts Cu's and Ag's filled d levels too high, so such a compound's gap is typically 0.6 to 1.1 eV too narrow, and can close."], "caution": "The crystal's structure or ground state is in some doubt; see the notes after the results.", "structure": {"cell": {"a": 12.072, "b": 7.891, "c": 6.026, "beta": 96.54}, "sites": [["Ag", "4e", 0, 0.035, 0.25], ["C", "8f", 0.1676, 0.335, 0.3814], ["C", "8f", 0.242, 0.0815, 0.5049], ["O", "8f", 0.0736, 0.2503, 0.8648], ["N", "4e", 0, 0.6651, 0.25], ["N", "8f", 0.1598, 0.1663, 0.3865], ["H", "8f", 0.101, 0.4051, 0.2865], ["H", "8f", 0.2359, 0.0554, 0.0088]], "relaxed_in": "r²SCAN+rVV10", "starting_structure": "a measured one from the Crystallography Open Database"}, "values": {"filled_shells": {"Ag 4d": {"electrons_per_atom": 9.8, "centre_eV": -2.09, "lower_mark_eV": -3.7, "upper_mark_eV": -0.6}, "C 2p": {"electrons_per_atom": 2.4, "centre_eV": -5.79, "lower_mark_eV": -8.9, "upper_mark_eV": -2.2}, "O 2p": {"electrons_per_atom": 4.5, "centre_eV": -4.01, "lower_mark_eV": -8.5, "upper_mark_eV": -0.5}, "N 2p": {"electrons_per_atom": 3.0, "centre_eV": -5.31, "lower_mark_eV": -8.4, "upper_mark_eV": -1.4}, "H 1s": {"electrons_per_atom": 0.6, "centre_eV": -6.57, "lower_mark_eV": -8.9, "upper_mark_eV": -4.1}}, "shares_within_0.3_eV_of_the_valence_band_top_percent": {"O 2p": 35, "Ag 4d": 27, "N 2p": 20, "C 2p": 3, "H 1s": 1, "the rest": 14}, "shares_within_0.3_eV_of_the_conduction_band_bottom_percent": {"N 2p": 49, "C 2p": 39, "O 2p": 3, "Ag 4d": 1, "the rest": 7}, "shares_of_the_highest_filled_state_percent": {"O 2p": 42, "Ag 4d": 23, "N 2p": 17, "C 2p": 2, "the rest": 16}, "shares_of_the_lowest_empty_state_percent": {"N 2p": 51, "C 2p": 32, "O 2p": 6, "Ag 4d": 1, "the rest": 10}}, "ground_state": {"method": "r²SCAN+rVV10", "program": "our DFT code", "energy_above_hull_meV_per_atom": 469, "magnetic_order": "none"}, "notes_on_the_results": {"notes": ["The remaining notes are on the crystal's structure and ground state.", "Its volume ends 7% smaller than in the measured structure from which it began.", "Another structure of this formula, a measured one (COD 7201960) in space group Pca2_1, lies 219 meV per atom below the crystal."]}, "run_times": {"this_property": ["Our DFT code, r²SCAN+rVV10 single point with density of states (28 atoms, 80 k-points, 810-point k-mesh for the density of states): 36 s on 16 vCPUs (AMD EPYC)."]}}